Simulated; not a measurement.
{"formula": "Sr2Au5Zn2", "space_group": "P4/mmm", "property": "Mössbauer parameters", "of": {"nucleus": "197Au"}, "method": {"name": "r²SCAN", "program": "dft", "known_error": "Those of linear gold(I) were 11 to 38% too small, and those of square-planar gold(III) up to 1.9 mm/s off, most of all where the measured one is near zero."}, "notes": ["Spin–orbit coupling is left out, which can move the gradients at and beside Au. In our tests it moved some heavy elements' by next to nothing, and Bi's in Bi₂Se₃ by over half.", "The line was fitted to shifts from −1.47 to +2.45 mm/s, so one outside that range may be further off."], "structure": {"cell": {"a": 4.648, "c": 9.004}, "sites": [["Sr", "1a", 0, 0, 0], ["Sr", "1b", 0, 0, 0.5], ["Au", "1c", 0.5, 0.5, 0], ["Au", "4i", 0, 0.5, 0.2343], ["Zn", "2h", 0.5, 0.5, 0.3598]], "relaxed_in": "r²SCAN", "starting_structure": "a calculated one from the Alexandria database"}, "values": {"sites": {"Au1": {"isomer_shift_mm_per_s": null, "quadrupole_splitting_mm_per_s": -1.38, "Vzz_1e21_V_per_m2": -13.0, "asymmetry": 0, "Vzz_axis": "along c (towards a neighbouring Zn)"}, "Au2": {"isomer_shift_mm_per_s": null, "quadrupole_splitting_mm_per_s": -1.9, "Vzz_1e21_V_per_m2": -17.8, "asymmetry": 0.19, "Vzz_axis": "at right angles to c"}}}, "ground_state": {"method": "r²SCAN", "program": "dft", "energy_above_hull_meV_per_atom": 106, "magnetic_order": "none"}, "notes_on_the_results": {"notes": ["The parameters are for atoms at rest. Velocities are for the γ ray of 77.3 keV. The splitting has the sign of eQVzz, for the ground level's tabulated quadrupole moment Q of +547 mb (Stone, IAEA, INDC(NDS)-0833, 2021). A site's number counts its element's sites in the structure's order.", "At Au1 the isomer shift comes out as +3.33 mm/s.", "At Au2 the isomer shift comes out as +5.13 mm/s.", "By Löwdin's projections in the DFT code, Au1's d orbitals hold 9.76 electrons, and dxy + dx²−y² − (dxz + dyz)/2 − dz² is −0.02, with z along the axis of Vzz; Au2's d orbitals hold 9.75 electrons, and dxy + dx²−y² − (dxz + dyz)/2 − dz² is 0.00, with z along the axis of Vzz. These counts move charge from anions to cations, so they compare only between sites with like neighbours, and to about 0.03 electron. A positive imbalance makes Vzz more positive, but uneven p orbitals, which aren't counted, often outweigh it.", "The isomer shift is against a source in Pt, from the density at the nucleus by a straight line that is fitted to the measured shifts of 12 sites. It misses those by nearly a fifth of their range, so the shift isn't given as a value."]}, "run_times": {"this_property": ["r²SCAN single point with electric field gradients (9 atoms, 1,944 k-points): 2.1 min on 4 vCPUs (Intel Xeon).", "r²SCAN single point with electric field gradients on a coarser k-mesh as a check (9 atoms, 968 k-points): 67 s on 4 vCPUs (Intel Xeon).", "r²SCAN single point (9 atoms, 486 k-points): 23 s on 4 vCPUs (AMD EPYC).", "Together these used 14 vCPU-minutes."]}}